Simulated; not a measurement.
{"formula": "Pt2AuBi4", "space_group": "Fd-3m", "property": "electric field gradients and quadrupole couplings", "method": {"name": "r²SCAN+rVV10", "program": "dft", "known_error": "These runs use's own PAW data, which differ from the ground state's."}, "notes": ["Spin–orbit coupling is left out, which can move the gradients at and beside Pt, Au and Bi. In our tests it moved some heavy elements' by next to nothing, and Bi's in Bi₂Se₃ by over half.", "We haven't compared a gradient at Pt with measurement, so the known error doesn't cover it."], "caution": "Some of these results are doubtful; see the notes after them.", "structure": {"origin_choice": 2, "cell": {"a": 11.581}, "sites": [["Pt", "16c", 0, 0, 0], ["Au", "8b", 0.375, 0.375, 0.375], ["Bi", "32e", 0.2375, 0.2375, 0.2375]], "relaxed_in": "r²SCAN+rVV10", "starting_structure": "a calculated one from the Alexandria database"}, "values": {"sites": {"Pt": {"Vzz_1e21_V_per_m2": 2.15, "asymmetry": 0.0}, "Au": {"Vzz_1e21_V_per_m2": 0.0}, "Bi": {"Vzz_1e21_V_per_m2": -5.82, "asymmetry": 0.0, "Vzz_axis": "along ⟨111⟩ (towards a neighbouring Au)", "isotope": "209Bi", "quadrupole_coupling_size_MHz": 59.4, "highest_NQR_line_MHz": 9.9}}}, "ground_state": {"method": "r²SCAN+rVV10", "program": "dft", "energy_above_hull_meV_per_atom": 102, "magnetic_order": "none"}, "notes_on_the_results": {"notes": ["The gradients are for atoms at rest. Vzz is the tensor's principal value of largest size. A coupling is the size of eQVzz/h, for the isotope's tabulated quadrupole moment Q (Stone, IAEA, INDC(NDS)-0833, 2021, and for Bi arXiv:2503.19488).", "Among the atoms of Bi, Vzz lies along 4 different directions.", "By Löwdin's projections in the DFT code, Bi's p orbital along the axis of Vzz holds 1.10 electrons, and the two across it 1.05 each on average. These counts move charge from anions to cations, so they compare only between sites with like neighbours, and to about 0.03 electron. In our tests an imbalance of under 0.2 electron followed the gradient poorly.", "The gradient at Pt is what is left of large parts that cancel.", "At Pt, a coarser mesh of k-points may change the gradient by up to a quarter, or by 0.04 × 10²¹ V/m² where it is small."]}, "run_times": {"this_property": ["r²SCAN+rVV10 single point with electric field gradients (14 atoms, 8×8×8 k-mesh): 53 s on 4 vCPUs (Intel Xeon).", "r²SCAN+rVV10 single point with electric field gradients on a coarser k-mesh as a check (14 atoms, 6×6×6 k-mesh): 48 s on 4 vCPUs (Intel Xeon).", "r²SCAN+rVV10 single point (14 atoms, 6×6×6 k-mesh): 79 s on 4 vCPUs (Intel Xeon).", "Together these used 12 vCPU-minutes."]}}